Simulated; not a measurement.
{"material": "amorphous La₆₃Al₁₉Hf₉Y₉ oxynitride with 32% N", "nominal_atomic_percent": {"Al": 8.15, "Hf": 3.86, "La": 27.02, "N": 18.28, "O": 38.84, "Y": 3.86}, "how_its_cells_were_made": "The learned potential PET-MAD-S 1.6 cooled 6 melts of about 98 atoms (starting temperature 3900 to 4200 K) at 87 to 93 K/ps, with its pressure corrected to DFT's, to 45% of their starting temperature, and then to 300 K in a few ps. VASP, in r²SCAN+rVV10 without spin, then relaxed each glass's atoms and volume at 0 K. Springs kept the hot anions from pairing. So fast a quench leaves more disorder than a real glass has, and the composition may really crystallise or unmix.", "cell": "Number 5 of 6. One cell's values scatter about the glass's.", "atoms_in_the_cell": {"Al": 8, "Hf": 4, "La": 26, "N": 18, "O": 38, "Y": 4}, "structure": {"method": "A learned potential's quench, last relaxed in r²SCAN+rVV10 by our DFT code.", "cubic_cell_side_angstrom": 11.61, "positions_angstrom": {"Al": [[0.75, 6.37, 5.75], [1.32, 8.31, 4.23], [9.39, 5.25, 9.3], [6.39, 0.54, 3.39], [3.8, 8.02, 1.52], [0.95, 5.15, 8.31], [5.13, 3.62, 3.84], [9.96, 4.8, 6.55]], "Hf": [[11.05, 4.12, 11.5], [9.7, 1.49, 5.47], [3.67, 1.24, 4.13], [5.33, 10.34, 9.15]], "La": [[7.32, 2.69, 9.22], [7.49, 3.57, 5.58], [3.04, 8.15, 7.44], [1.25, 10.96, 6.07], [2.02, 10.27, 10.35], [7.8, 3.11, 1.23], [4.26, 4.93, 7.03], [7.42, 9.76, 1.25], [1.4, 2.14, 1.56], [11.03, 2.31, 8.38], [11.02, 8.51, 1.47], [1.46, 3.07, 5.46], [5.21, 9.42, 4.58], [2.37, 5.56, 3.16], [7.67, 7.04, 7.19], [5.12, 0.51, 0.48], [10.33, 4.68, 3.33], [5.35, 7.25, 10.35], [10.98, 8.26, 8.75], [4.61, 4.28, 0.38], [9.15, 9.25, 4.6], [6.82, 6.41, 3.24], [2.24, 10.41, 2.43], [2.94, 2.24, 9.52], [5.45, 1.01, 6.86], [8.8, 11.11, 8.14]], "N": [[2.06, 6.44, 8.87], [3.11, 1.02, 6.06], [10.77, 3.27, 5.98], [9.07, 7.02, 9.55], [5.09, 2.98, 8.12], [8.64, 4.52, 7.82], [11.01, 5.86, 0.83], [8.1, 1.45, 6.71], [3.68, 6.5, 0.44], [10.6, 2.37, 0.98], [8.93, 2.52, 3.8], [4.6, 11.41, 3.01], [7.24, 0.71, 1.75], [5.73, 1.95, 4.47], [8.68, 8.04, 2.0], [5.59, 4.96, 5.01], [2.33, 7.91, 2.68], [2.25, 5.35, 5.6]], "O": [[0.93, 8.09, 6.04], [1.51, 4.04, 11.39], [9.99, 11.43, 4.37], [0.1, 9.42, 3.59], [0.64, 8.37, 10.99], [5.78, 4.13, 2.29], [2.74, 9.48, 4.89], [5.27, 10.03, 7.16], [5.37, 8.17, 2.42], [5.44, 6.78, 7.99], [10.94, 0.5, 6.92], [11.33, 5.83, 7.09], [7.09, 7.97, 5.04], [11.18, 4.72, 9.42], [0.93, 1.11, 9.8], [8.4, 5.12, 2.12], [4.01, 0.09, 9.8], [9.36, 1.35, 9.66], [3.47, 2.05, 0.35], [1.6, 3.53, 7.96], [1.71, 0.89, 3.59], [10.46, 10.3, 9.58], [6.55, 5.69, 11.53], [6.14, 2.57, 11.26], [1.57, 9.82, 8.07], [0.84, 3.79, 3.21], [9.01, 5.62, 5.27], [3.44, 3.21, 3.47], [7.16, 10.65, 4.03], [0.28, 6.61, 4.06], [9.21, 8.95, 6.96], [3.59, 9.62, 0.66], [6.67, 0.25, 8.97], [6.41, 9.41, 10.58], [0.95, 11.36, 0.73], [9.02, 4.29, 10.8], [9.67, 10.62, 1.04], [3.87, 8.94, 9.44]], "Y": [[1.63, 6.4, 11.11], [8.68, 6.38, 0.27], [10.71, 0.26, 11.09], [9.52, 0.76, 2.47]]}}, "density": {"method": "The volume that VASP's r²SCAN+rVV10 gave after the learned potential's quench.", "known_error": "It was 4% from the measured density (root mean square) in 45 oxide glasses and dense films.", "g_per_cm3": 6.11}, "thermal_conductivity": {"method": "Calculated by the harmonic theory of Allen and Feldman, in r²SCAN+rVV10 without spin, by our plane-wave PAW DFT code. That relaxed the cell's atoms again at its volume, to 0.003 eV/Å, and found its force constants by perturbation theory, at 500 eV and Γ. They were interpolated to 4×4×4 wavevectors, with the long-ranged forces of the Born charges. A mode's diffusivity sums its couplings to the others by the heat flux, and we gave that sum's delta function a Gaussian's standard deviation of 0.93 meV, which is four spacings of the lower half of the modes. The modes have Bose–Einstein statistics, and the structure is frozen at every temperature. Anharmonicity, the long free paths of sound waves, any electrons' heat and a film's interfaces are left out.", "known_error": "It usually reads low, and it failed its check on films. For about 55 bulk oxide glasses at room temperature, it gave a median 0.8 of the measured value, and 0.65 to 1.1 for eight in ten. About a quarter of those were measured as diffusivities, which we multiplied by our own heat capacities. For 19 oxide and nitride films the median was 0.8 too, but that range was 0.5 to 1.6, and it predicted the changes between one laboratory's films no better than assuming none. In–Zn and In–Ga–Zn oxides read 0.45 to 0.75, and no oxide of Hf or Zr could be checked. Other temperatures are nearly unchecked, and the cold values can be much lower still, as Si₃N₄'s was at 100 K.", "at_300_k_w_per_m_k": 0.709, "along_x_y_and_z_at_300_k_w_per_m_k": [0.693, 0.726, 0.706], "by_temperature_w_per_m_k": {"100 K": 0.394, "150 K": 0.522, "200 K": 0.61, "250 K": 0.669, "300 K": 0.709, "400 K": 0.756, "500 K": 0.781, "600 K": 0.795}}, "dielectric_response": {"method": "Perturbation theory in r²SCAN+rVV10 by our DFT code, on a shifted 2×2×2 mesh, with the ions' part from the harmonic modes at Γ. One soft mode can dominate that part in a cell.", "known_error": "These weren't themselves checked against measurements. In 356 oxide cells both constants were a median 2% above those of a method in VASP, whose static constant erred by about 25% against measured oxides. That one was 1.6 to 1.8 times too high for five of nine films with much La or Zr, and only 0.4 to 0.6 of the four highest measured constants, those of Nb₂O₅, SrTa₂O₆, LaLuO₃ and a bismuth borate.", "electronic_dielectric_constant": 4.99, "static_dielectric_constant": 25.4, "mean_born_charges_e": {"Al": 2.48, "Hf": 3.88, "La": 4.04, "N": -3.07, "O": -2.63, "Y": 3.68}}, "run_times": ["r²SCAN+rVV10 relaxation, perturbation theory with a field and Allen–Feldman sums in our DFT code (98 atoms): 709 s on 16 vCPUs (AMD EPYC)."]}